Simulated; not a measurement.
{"formula": "C24H10F10Hg", "space_group": "P-1", "property": "effective masses", "method": {"name": "r²SCAN+rVV10 without spin–orbit coupling or phonons, as the bare bands' conductivity masses, averaged over each edge's carriers at 300 K", "program": "The DFT code and BoltzTraP2 26.3.1"}, "notes": ["A carrier's mass is the harmonic mean over directions.", "The distance to the next band is the least at one k-point, among the states within 0.1 eV of the edge.", "A density-of-states mass gives the effective density of states at 300 K, and can lie under the conductivity mass where a band isn't parabolic.", "Values are capped at 50 mₑ. A heavier mass is only rough, and the interpolation's noise can make it far too light.", "Coordinates of k are in the reciprocal axes of the conventional cell.", "The remaining notes are on the crystal's structure and ground state.", "In a crystal of molecules, the gap in r²SCAN+rVV10 was typically 35 to 45% narrower than by G₀W₀ in our tests."], "structure": {"cell": {"a": 6.04, "b": 7.669, "c": 10.748, "alpha": 90.86, "beta": 99.52, "gamma": 99.73}, "sites": [["Hg", "1a", 0, 0, 0], ["C", "2i", 0.0252, 0.2062, 0.7644], ["C", "2i", 0.042, 0.7023, 0.7548], ["C", "2i", 0.0393, 0.4622, 0.0611], ["C", "2i", 0.0476, 0.7302, 0.3525], ["C", "2i", 0.1152, 0.6368, 0.8714], ["C", "2i", 0.1202, 0.9001, 0.1704], ["C", "2i", 0.188, 0.3271, 0.2979], ["C", "2i", 0.2709, 0.4884, 0.1153], ["C", "2i", 0.2762, 0.774, 0.4059], ["C", "2i", 0.3442, 0.4222, 0.2318], ["C", "2i", 0.3467, 0.9406, 0.2261], ["C", "2i", 0.4272, 0.8805, 0.343], ["H", "2i", 0.1659, 0.7769, 0.7049], ["H", "2i", 0.2443, 0.2766, 0.389], ["H", "2i", 0.296, 0.6623, 0.9086], ["H", "2i", 0.3976, 0.5647, 0.0682], ["H", "2i", 0.5244, 0.4473, 0.2714], ["F", "2i", 0.0967, 0.3725, 0.5869], ["F", "2i", 0.2472, 0.2529, 0.8152], ["F", "2i", 0.3518, 0.7123, 0.5172], ["F", "2i", 0.353, 0.0774, 0.6037], ["F", "2i", 0.4971, 0.042, 0.1663]], "relaxed_in": "r²SCAN+rVV10", "starting_structure": "a measured one from the Crystallography Open Database"}, "values": {"electron_mass_mₑ": 6.3, "electron_masses_by_direction_mₑ": {"at 12° from a": 2.9, "at 12° from the normal to the ac plane": 8.9, "at 2° from the normal to the ab plane": "over 50"}, "electron_density_of_states_mass_mₑ": 5.4, "effective_density_of_conduction_states_at_300_K_per_cm3": 3.1e+20, "conduction_bottom_at": "zone-boundary point k = (0.5, 0, −0.5)", "distance_to_the_next_conduction_band_eV": 0.33, "hole_mass_mₑ": "over 50", "hole_masses_by_direction_mₑ": {"at 11° from b": 23, "at 14° from the normal to the ab plane": "over 50", "at 11° from a": "over 50"}, "hole_density_of_states_mass_mₑ": 16, "effective_density_of_valence_states_at_300_K_per_cm3": 1.6e+21, "valence_top_at": "zone-boundary point k = (0.5, −0.5, 0)", "distance_to_the_next_valence_band_eV": 0.37}, "ground_state": {"method": "r²SCAN+rVV10", "program": "dft", "energy_above_hull_meV_per_atom": 359, "magnetic_order": "none"}, "notes_on_the_results": {"notes": ["Electrons, whose edge lies at the zone-boundary point k = (0.5, 0, −0.5): 2.87 mₑ at 12° from a, 8.95 at 12° from the normal to the ac plane and 52 at 2° from the normal to the ab plane, with a harmonic mean of 6.26. Their density-of-states mass, with all bands and valleys, is 5.39 mₑ. At the edge's own wavevector, the next band lies 0.51 eV higher. Among the states within 0.1 eV of the edge, that vertical distance falls to about 0.33 eV.", "Holes, whose edge lies at the zone-boundary point k = (0.5, −0.5, 0): 23.2 mₑ at 11° from b, 71 at 14° from the normal to the ab plane and 810 at 11° from a, with a harmonic mean of 51. Their density-of-states mass, with all bands and valleys, is 16.2 mₑ. At the edge's own wavevector, the next band lies 0.49 eV lower. Among the states within 0.1 eV of the edge, that vertical distance falls to about 0.37 eV.", "The remaining notes are on the crystal's structure and ground state.", "Its volume ends 9% smaller than in the measured structure from which it began. The calculation leaves out thermal and zero-point expansion."], "on_the_method": {"known_error": "We have no test on crystals of molecules or on bands as narrow as its electrons' and holes', whose masses depend strongly on the functional, and whose real carriers often hop as small polarons."}}, "run_times": {"this_property": ["r²SCAN+rVV10 single point with band energies, 4 runs (45 atoms, 18 k-points): from 10 s (bands at 64 k-points) to 49 s (bands at 320 k-points) on 16 vCPUs, summing to 2.3 min.", "BoltzTraP2, band interpolation and Boltzmann transport (45 atoms, 5 bands, 265 irreducible k-points): 2 s on 4 vCPUs (AMD EPYC).", "Together these used 37 vCPU-minutes."]}}